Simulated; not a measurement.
{"material": "amorphous Si₆₈Y₃₂ oxide", "family": "silicate glasses and oxynitrides", "design": {"base": "Si", "second": "Y", "second_percent": 32, "third": null, "third_percent": 0, "fourth": null, "fourth_percent": 0, "nitrogen": 0}, "nominal_atomic_percent": {"O": 64.79, "Si": 23.94, "Y": 11.27}, "method": "One cell of this glass, which learned potentials quenched from the melt and DFT then relaxed. One cell's values scatter about the glass's. Springs kept the hot anions from pairing. So fast a quench leaves more disorder than a real glass has, and the composition may really crystallise or unmix. VASP then calculated the cells in r²SCAN+rVV10 at one k-point, without spin. A cell counts as relaxed if no force is over 0.15 eV/Å. A learned potential proposes how the ions follow a strain or a field, and directions in which it slides are pinned. That can leave one cell's modulus a fifth too high. The moduli are Voigt's averages, an upper bound. Neighbours are counted within 1.32 times the cation's usual distance to its three nearest anions, and their means are over the cations. The mean bond length averages each kind of bond's median. The formation energy is from the elements' crystals and molecules, whose runs had their own cutoff and k-meshes, with no correction. The electrons' responses are plain r²SCAN's. The spectrum is of independent electrons on a finer mesh, with the empty bands raised by HSE06's shift. Tauc's line is fitted where α is 30,000 to 200,000 per cm, and no gap is given where it ends well below the cells' lowest transitions. The index is at 633 nm, from ε∞ in a finite field, with that spectrum's dispersion.", "check_against_measurements": {"summary": "Against measurements on dense films and bulk glasses of oxides and oxynitrides, this method's mean error, and its root-mean-square error in a change, were: density 1% low and 5% (45 cases); Young's modulus 18% low and 21% (29 cases); index 1% high and 3% (34 cases); dielectric constant κ 3% low and 37% (76 cases); Tauc gap 13% low and 23% (31 cases, and 1 with no value). Over amorphous materials of all sorts, they were 1% high and 2% for 50 bond lengths, and 1% high and 13% for 53 coordination numbers. No formation energy or thermal conductivity was compared.", "properties": {"density": {"bar": "met", "least_change_taken_as_resolved": "12%"}, "Young's modulus": {"bar": "missed, with an error in a change of 21% (23% among films), against a bar of 11% and 64% for predicting no change", "least_change_taken_as_resolved": "26%"}, "refractive index": {"bar": "missed, with an error in a change of 4.1% among films, against a bar of 3.5% and 19% for predicting no change", "least_change_taken_as_resolved": "7%"}, "dielectric constant κ": {"bar": "missed, with an error in a change of 37% (45% among films), against a bar of 15% and 90% for predicting no change", "least_change_taken_as_resolved": "57%"}, "Tauc gap": {"bar": "missed, with an error in a change of 23%, against a bar of 9% and 39% for predicting no change", "least_change_taken_as_resolved": "26%"}, "mean bond length": {"bar": "missed, with an error in a change of 2.7% among films, against a bar of 2% and 22% for predicting no change", "least_change_taken_as_resolved": "4%"}, "mean coordination number": {"bar": "missed, with an error in a change of 13% (15% among films), against a bar of 10% and 69% for predicting no change", "least_change_taken_as_resolved": "17%"}}}, "atoms_in_the_cell": {"O": 63, "Si": 24, "Y": 10}, "density_g_per_cm3": 3.076, "youngs_modulus_gpa": 81.136, "mean_coordination": 4.735, "mean_bond_length_angstrom": 1.9, "formation_energy_ev_per_atom": -3.223, "bulk_modulus_gpa": 52.407, "shear_modulus_gpa": 32.664, "failures": [], "structure_from_the_learned_potential": {"cubic_cell_side_angstrom": 11.185, "positions_angstrom": {"O": [[3.122, 3.322, 4.524], [10.423, 9.058, 1.987], [6.321, 2.559, 9.813], [2.195, 6.541, 9.563], [7.593, 0.124, 8.877], [3.125, 9.468, 2.679], [5.525, 9.635, 8.627], [6.976, 6.417, 3.96], [10.176, 0.432, 9.559], [8.108, 8.01, 6.014], [10.466, 4.004, 7.124], [8.242, 3.438, 5.787], [6.199, 9.275, 11.057], [8.044, 4.694, 8.183], [10.63, 8.612, 6.493], [9.535, 8.913, 9.221], [10.058, 6.304, 2.139], [10.069, 6.123, 5.759], [6.787, 10.334, 5.847], [0.263, 11.015, 5.619], [4.534, 5.016, 10.099], [4.04, 5.663, 1.419], [10.656, 6.955, 10.852], [4.391, 5.791, 4.227], [5.833, 4.857, 6.089], [9.805, 8.0, 4.057], [10.55, 6.359, 8.268], [5.553, 8.095, 2.256], [6.194, 4.099, 0.789], [4.909, 0.991, 6.33], [9.494, 10.862, 7.224], [8.123, 2.23, 0.75], [1.72, 3.259, 2.225], [3.641, 0.855, 8.626], [6.556, 4.014, 3.734], [8.682, 2.826, 3.231], [0.452, 4.61, 0.545], [1.24, 2.14, 10.934], [9.04, 5.017, 0.208], [1.469, 1.355, 3.975], [8.895, 2.217, 7.993], [0.47, 9.801, 10.61], [6.971, 7.585, 9.011], [7.723, 9.317, 2.213], [3.636, 1.541, 2.547], [7.468, 7.121, 0.674], [1.38, 5.586, 6.6], [6.854, 1.508, 4.635], [5.164, 10.807, 3.979], [10.577, 2.37, 1.532], [9.161, 0.325, 2.454], [1.151, 7.335, 2.971], [4.255, 5.985, 7.873], [3.556, 0.406, 11.184], [5.723, 1.38, 0.823], [2.812, 10.542, 5.148], [4.464, 7.602, 10.054], [3.843, 3.072, 0.442], [4.413, 8.467, 4.686], [9.019, 10.258, 0.206], [4.017, 3.185, 7.426], [0.881, 10.081, 8.059], [2.194, 1.419, 6.56]], "Si": [[6.658, 2.602, 0.202], [5.899, 5.334, 4.563], [5.762, 8.437, 9.676], [4.06, 1.552, 1.009], [10.111, 10.076, 10.221], [2.517, 2.447, 3.364], [1.694, 0.496, 5.305], [9.626, 7.655, 5.61], [9.149, 1.881, 1.981], [11.028, 5.521, 6.947], [3.733, 6.311, 9.356], [0.745, 3.058, 0.953], [6.685, 8.432, 1.208], [8.903, 3.656, 7.266], [9.02, 0.715, 8.44], [10.471, 5.694, 0.634], [7.57, 2.917, 4.427], [10.977, 10.152, 6.885], [5.902, 0.35, 5.241], [10.814, 7.682, 2.812], [4.54, 4.528, 0.488], [3.785, 9.847, 4.054], [9.157, 10.027, 1.787], [3.679, 1.626, 7.198]], "Y": [[7.761, 5.429, 2.031], [5.764, 4.326, 8.199], [0.639, 7.914, 9.195], [6.546, 8.61, 4.288], [3.316, 4.873, 6.007], [3.41, 7.284, 2.789], [1.706, 0.404, 9.839], [8.776, 6.475, 9.634], [7.632, 9.392, 7.668], [5.468, 0.34, 9.768]]}}, "structure_relaxed_by_dft": {"cubic_cell_side_angstrom": 11.154, "positions_angstrom": {"O": [[3.137, 3.305, 4.531], [10.402, 9.054, 1.996], [6.316, 2.544, 9.765], [2.162, 6.484, 9.57], [7.558, 0.115, 8.856], [3.122, 9.461, 2.634], [5.494, 9.591, 8.592], [6.971, 6.384, 3.948], [10.133, 0.438, 9.538], [8.056, 7.946, 6.017], [10.464, 3.984, 7.127], [8.245, 3.46, 5.748], [6.177, 9.248, 11.025], [8.031, 4.695, 8.157], [10.578, 8.576, 6.468], [9.483, 8.888, 9.198], [10.038, 6.29, 2.135], [10.037, 6.083, 5.732], [6.77, 10.297, 5.836], [0.244, 10.978, 5.586], [4.53, 5.0, 10.075], [4.046, 5.634, 1.428], [10.626, 6.953, 10.825], [4.375, 5.793, 4.225], [5.826, 4.836, 6.075], [9.739, 7.978, 4.043], [10.504, 6.355, 8.242], [5.537, 8.064, 2.256], [6.199, 4.08, 0.776], [4.895, 1.002, 6.308], [9.458, 10.829, 7.207], [8.134, 2.212, 0.717], [1.756, 3.266, 2.204], [3.623, 0.839, 8.598], [6.503, 3.987, 3.716], [8.649, 2.865, 3.187], [0.479, 4.614, 0.534], [1.256, 2.146, 10.88], [9.029, 4.992, 0.209], [1.446, 1.376, 3.952], [8.847, 2.21, 7.948], [0.457, 9.765, 10.586], [6.919, 7.525, 8.995], [7.698, 9.298, 2.223], [3.646, 1.526, 2.559], [7.459, 7.101, 0.673], [1.387, 5.62, 6.598], [6.868, 1.5, 4.633], [5.154, 10.786, 3.959], [10.579, 2.377, 1.534], [9.146, 0.346, 2.467], [1.144, 7.323, 2.996], [4.233, 5.982, 7.854], [3.559, 0.382, 0.008], [5.737, 1.364, 0.824], [2.793, 10.53, 5.11], [4.414, 7.586, 10.044], [3.857, 3.041, 0.443], [4.378, 8.456, 4.666], [8.98, 10.241, 0.218], [3.998, 3.185, 7.422], [0.872, 10.046, 8.03], [2.172, 1.418, 6.539]], "Si": [[6.664, 2.584, 0.184], [5.878, 5.314, 4.548], [5.723, 8.4, 9.654], [4.073, 1.523, 1.021], [10.067, 10.048, 10.198], [2.525, 2.447, 3.358], [1.667, 0.506, 5.277], [9.574, 7.613, 5.593], [9.146, 1.894, 1.965], [11.002, 5.51, 6.933], [3.703, 6.283, 9.343], [0.773, 3.062, 0.938], [6.67, 8.411, 1.21], [8.89, 3.656, 7.238], [8.979, 0.716, 8.415], [10.457, 5.683, 0.631], [7.554, 2.919, 4.404], [10.933, 10.116, 6.857], [5.894, 0.353, 5.226], [10.775, 7.67, 2.814], [4.545, 4.5, 0.492], [3.767, 9.839, 4.019], [9.13, 10.016, 1.8], [3.659, 1.627, 7.178]], "Y": [[7.752, 5.402, 2.024], [5.759, 4.322, 8.181], [0.64, 7.889, 9.164], [6.518, 8.569, 4.291], [3.306, 4.871, 6.004], [3.391, 7.27, 2.766], [1.707, 0.387, 9.831], [8.738, 6.455, 9.614], [7.601, 9.344, 7.654], [5.449, 0.326, 9.731]]}}, "run_times": ["melt and quench on the learned potential PET-MAD-S 1.6 (with VASP's single points, to correct its pressure), 6 runs (97 to 102 atoms): 3,666 to 7,228 s each on 4 vCPUs (AMD EPYC, Intel Xeon).", "r²SCAN+rVV10 relaxation in VASP, 6 runs (97 to 102 atoms): 243 to 2,048 s each on 16 vCPUs (AMD EPYC, Intel Xeon).", "r²SCAN response to a field in VASP, 4 runs (97 to 102 atoms): 896 to 2,224 s each on 16 vCPUs (AMD EPYC, Intel Xeon).", "r²SCAN+rVV10 force constants in VASP, 4 runs (97 to 102 atoms): 559 to 760 s each on 16 vCPUs (AMD EPYC).", "r²SCAN+rVV10 elastic constants in VASP, 6 runs (97 to 102 atoms): 883 to 1,367 s each on 16 vCPUs (AMD EPYC).", "HSE06 levels in VASP, 4 runs (97 to 102 atoms): 172 to 280 s each on 16 vCPUs (AMD EPYC, Intel Xeon).", "r²SCAN optical spectrum in VASP, 4 runs (97 to 102 atoms): 675 to 1,280 s each on 16 vCPUs (AMD EPYC).", "r²SCAN response to a field in VASP (again, by damped steps, as the Born charges had missed their sum rule), 2 runs (97 to 102 atoms): 2,403 to 3,181 s each on 16 vCPUs (AMD EPYC)."]}